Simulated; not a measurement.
{"material": "amorphous SiO₂/largely crystalline HfO₂ with an oxide layer of 75% Ca and 25% Sn", "family": "dipole layers between amorphous silica and largely crystalline hafnia", "design": {"dopant": "Sn", "codopant": "Ca", "share": 75}, "added_cations_1e14_per_cm2": {"Ca": 5.44, "Sn": 1.81}, "method": "Learned potentials made this structure. NEP89 quenched the two films, and PET-MAD relaxed them, and then, with every mass set to 25 u, melted the middle of the stack at 5000 K, held it at 3200 K for 4.5 ps, cooled it to 1400 K in 9 ps and then to 100 K, and relaxed it. r²SCAN at 500 eV (PAW, Γ point, dipole correction) then relaxed it for up to 12 steps, towards 0.12 eV/Å. Atoms tagged 0 stayed where the potentials put them, and those tagged 2 moved as one body. The undoped stacks' and crystalline oxides' values were calculated beforehand in the DFT code, with the same PAW files. A threshold shift is the vacuum step of a blank, which is the same stack with a layer of HfO₂, less this stack's.", "check_against_measurements": "This method missed its check: for six elements, differences between mean shifts were 0.32 V off, where 0.25 was allowed and predicting no change gives 0.44. That supports a large change's direction, and not its size. The other quantities are unchecked. No measured shift was compared for Ca. No measured shift was compared for Sn.", "limits": "There is no silicon channel, gate metal or fixed charge, and the layer was put at the interface by hand. The potentials have no explicit long-range electrostatics. PET-MAD's energies favour large dipoles more than r²SCAN's do, so it probably exaggerates differences between layers. The slab's free faces can set its gap. The melt's height is fixed by an assumed volume for each oxide, which the added thickness mostly repeats.", "note": "This is one small glass. Its step scatters from glass to glass by 0.6 to 1.2 V, depending on the layer, so only the mean of many is a prediction. A state's shares are as the DFT code divides it among the atoms, and another division would give other shares.", "zero_of_the_shifts": "The blank only adds HfO₂ to HfO₂, which should shift nothing, yet its vacuum step lies 0.26 ± 0.05 V from that of the stack with no layer, for an unknown cause. So the zero of these shifts is unsure by about that much, and those from the blank were mostly more negative than the measured ones.", "threshold_shift_of_all_cells_V": {"mean": -0.666, "standard_error": 0.08, "cells": 123, "mean_from_the_stack_with_no_layer": -0.394}, "r2SCAN": {"vacuum_step_hafnia_less_silica_eV": -0.827, "slab_gap_eV": 3.717, "highest_filled_state_shares": {"Si": 0.0, "O": 0.95, "Hf": 0.04, "Ca": 0.0, "Sn": 0.0}, "lowest_empty_state_shares": {"Si": 0.01, "O": 0.56, "Hf": 0.1, "Ca": 0.13, "Sn": 0.2}, "threshold_shift_V": -0.652, "largest_force_left_eV_per_angstrom": 0.104, "dopants": {"Ca": {"effective_coordination_number": 4.28, "oxygen_bond_angstrom": 2.317, "share_of_its_oxygens_on_Si": 0.58, "share_of_its_oxygens_on_Hf": 0.47}, "Sn": {"effective_coordination_number": 5.71, "oxygen_bond_angstrom": 2.085, "share_of_its_oxygens_on_Si": 0.0, "share_of_its_oxygens_on_Hf": 0.8}}, "Si_O_Si_bridges": 42, "oxygens_on_one_Si": 12, "O_O_bonds": 0}, "structure_from_the_learned_potentials": {"cell_angstrom": [10.5, 10.5, 29.0], "elements": "Si O Si O O O O O O Si O O Si O O O Si O O O Si O O O Si O O O O O Si O Si Si Si Si Si Si O O O O O Si Si O O O Si O O Si O Si Si O O Si O Si O O O O Si O O O O O Si O O Hf O O O O O O O O Hf Hf O Hf O O Hf O O O O O O O O O Hf Hf Hf Hf Hf Hf Hf O Hf O O O O O Hf Hf Hf Hf O O O Hf O O O Hf O O O Hf O O O O O Hf Hf O O O O Hf O Hf O O Ca Sn Ca O Sn O O O Ca O O Ca Ca O O O Ca O", "tags": "001010011000010001111111000001010000111000110110110101100110010001101110211221221112112121212112221212111221111211212211222211222212122112121221111111111111111111", "positions_angstrom": [[4.132, 8.754, 6.037], [2.688, 8.373, 5.335], [1.589, 8.044, 13.313], [7.721, 10.191, 6.398], [7.91, 8.841, 12.506], [3.812, 10.216, 6.645], [1.936, 1.716, 6.156], [3.804, 3.056, 10.204], [5.63, 7.838, 11.82], [5.612, 3.394, 6.749], [0.353, 2.418, 8.245], [10.269, 0.332, 6.752], [8.254, 7.881, 8.573], [9.581, 2.828, 10.418], [8.756, 3.938, 8.008], [3.432, 5.638, 8.455], [9.342, 2.672, 8.839], [1.59, 1.628, 10.652], [1.187, 4.131, 11.349], [6.156, 1.974, 10.478], [4.069, 7.403, 11.701], [5.871, 4.581, 10.793], [2.877, 10.202, 17.992], [1.292, 6.382, 10.011], [0.407, 1.832, 6.707], [3.043, 1.366, 8.425], [9.001, 9.326, 8.555], [4.945, 4.82, 6.326], [0.233, 7.231, 5.657], [1.795, 7.56, 14.864], [9.237, 6.753, 6.095], [3.561, 7.57, 10.161], [8.638, 3.799, 6.381], [2.546, 6.866, 9.08], [3.883, 5.871, 6.9], [1.753, 7.31, 6.183], [0.642, 5.68, 11.344], [5.899, 2.021, 13.564], [3.973, 0.436, 10.607], [9.83, 2.774, 5.88], [2.514, 5.866, 6.005], [5.71, 3.415, 8.353], [3.086, 8.326, 12.642], [5.359, 6.22, 16.224], [7.04, 8.724, 6.179], [7.505, 2.178, 13.456], [0.421, 9.118, 13.314], [8.46, 1.379, 8.361], [5.384, 3.305, 9.927], [5.557, 0.022, 17.682], [4.424, 7.41, 6.925], [7.007, 8.532, 11.224], [5.634, 8.903, 5.375], [5.518, 4.832, 12.393], [0.523, 2.653, 11.319], [9.16, 6.843, 7.718], [8.917, 5.226, 5.668], [3.054, 1.632, 9.993], [7.759, 7.62, 10.09], [3.354, 1.25, 6.856], [6.888, 8.104, 7.701], [6.794, 5.394, 13.176], [7.098, 3.296, 6.084], [4.581, 2.198, 6.345], [8.854, 0.055, 7.511], [10.389, 2.07, 12.647], [5.444, 0.698, 12.703], [1.863, 7.658, 7.802], [6.48, 9.925, 10.551], [4.151, 5.857, 12.36], [5.513, 0.604, 11.079], [8.114, 7.74, 5.432], [9.226, 1.528, 23.61], [6.779, 1.516, 18.478], [8.196, 8.59, 15.922], [6.417, 1.526, 23.661], [9.227, 5.03, 23.608], [8.142, 8.619, 19.927], [1.487, 3.277, 21.849], [3.982, 8.526, 23.612], [2.96, 8.556, 20.064], [8.078, 10.437, 17.994], [1.509, 8.549, 18.596], [0.021, 10.275, 23.237], [8.141, 4.979, 19.955], [4.206, 3.245, 19.566], [3.977, 1.533, 23.606], [6.701, 5.285, 16.198], [7.854, 1.527, 22.138], [2.866, 1.466, 19.928], [4.018, 6.776, 21.652], [4.29, 5.733, 15.146], [9.232, 8.528, 23.611], [8.125, 1.558, 20.017], [0.325, 10.11, 17.89], [3.974, 5.03, 23.612], [6.416, 5.026, 23.662], [4.012, 3.284, 21.652], [6.753, 4.933, 18.387], [5.271, 6.777, 23.237], [2.475, 5.564, 14.469], [2.605, 5.028, 22.136], [9.494, 3.304, 19.444], [9.318, 6.897, 19.474], [4.191, 6.734, 19.532], [6.737, 3.277, 21.848], [0.024, 6.777, 23.233], [2.804, 3.272, 18.099], [5.351, 8.391, 19.133], [5.39, 1.418, 19.896], [8.054, 3.223, 17.957], [9.263, 3.276, 21.654], [1.641, 4.994, 18.236], [6.995, 8.686, 17.539], [7.854, 5.027, 22.137], [4.309, 10.175, 19.472], [9.266, 10.276, 21.653], [1.167, 5.028, 23.659], [0.079, 5.1, 19.497], [9.44, 10.259, 19.532], [1.166, 1.526, 23.665], [6.423, 8.528, 23.663], [6.74, 10.276, 21.845], [5.266, 3.277, 23.235], [5.591, 3.156, 18.022], [5.417, 5.0, 19.92], [6.742, 6.778, 21.851], [5.274, 10.275, 23.236], [1.49, 10.278, 21.849], [4.016, 10.274, 21.654], [5.714, 7.801, 16.056], [9.266, 6.778, 21.651], [9.49, 3.664, 14.949], [2.609, 8.528, 22.137], [2.603, 1.528, 22.138], [0.103, 1.54, 19.654], [2.866, 4.993, 19.98], [1.493, 6.779, 21.843], [9.606, 5.721, 11.62], [0.017, 3.276, 23.238], [1.501, 5.1, 16.194], [7.858, 8.527, 22.138], [1.173, 8.526, 23.66], [0.163, 8.566, 20.03], [8.745, 3.976, 12.717], [1.558, 1.471, 18.226], [9.241, 0.175, 12.859], [7.685, 6.821, 18.187], [0.76, 3.21, 15.572], [1.385, 6.456, 12.687], [2.6, 6.844, 18.203], [2.0, 3.726, 14.082], [7.453, 3.284, 15.607], [5.11, 3.364, 12.991], [1.739, 1.527, 16.164], [10.354, 8.589, 15.9], [3.97, 0.648, 16.069], [0.041, 7.28, 17.831], [4.949, 5.953, 17.765], [0.299, 3.224, 17.73], [7.212, 7.448, 14.176], [5.546, 1.838, 15.125]]}, "structure_after_r2SCAN": {"cell_angstrom": [10.5, 10.5, 29.0], "elements": "Si O Si O O O O O O Si O O Si O O O Si O O O Si O O O Si O O O O O Si O Si Si Si Si Si Si O O O O O Si Si O O O Si O O Si O Si Si O O Si O Si O O O O Si O O O O O Si O O Hf O O O O O O O O Hf Hf O Hf O O Hf O O O O O O O O O Hf Hf Hf Hf Hf Hf Hf O Hf O O O O O Hf Hf Hf Hf O O O Hf O O O Hf O O O Hf O O O O O Hf Hf O O O O Hf O Hf O O Ca Sn Ca O Sn O O O Ca O O Ca Ca O O O Ca O", "tags": "001010011000010001111111000001010000111000110110110101100110010001101110211221221112112121212112221212111221111211212211222211222212122112121221111111111111111111", "positions_angstrom": [[4.132, 8.754, 6.037], [2.688, 8.373, 5.335], [1.743, 7.969, 13.322], [7.721, 10.191, 6.398], [7.981, 8.923, 12.433], [3.812, 10.216, 6.645], [1.936, 1.716, 6.156], [3.835, 3.071, 10.214], [5.694, 7.872, 11.767], [5.612, 3.394, 6.749], [0.353, 2.418, 8.245], [10.269, 0.332, 6.752], [8.254, 7.881, 8.573], [9.602, 2.811, 10.42], [8.756, 3.938, 8.008], [3.432, 5.638, 8.455], [9.342, 2.672, 8.839], [1.633, 1.62, 10.622], [1.161, 4.126, 11.336], [6.21, 2.013, 10.454], [4.15, 7.414, 11.664], [5.915, 4.635, 10.725], [3.188, 10.084, 17.859], [1.294, 6.374, 9.991], [0.407, 1.832, 6.707], [3.043, 1.366, 8.425], [9.001, 9.326, 8.555], [4.945, 4.82, 6.326], [0.233, 7.231, 5.657], [2.042, 7.434, 14.831], [9.237, 6.753, 6.095], [3.58, 7.559, 10.147], [8.638, 3.799, 6.381], [2.546, 6.866, 9.08], [3.883, 5.871, 6.9], [1.753, 7.31, 6.183], [0.694, 5.698, 11.352], [6.064, 2.042, 13.496], [4.038, 0.461, 10.599], [9.83, 2.774, 5.88], [2.514, 5.866, 6.005], [5.71, 3.415, 8.353], [3.19, 8.341, 12.611], [5.663, 6.049, 16.102], [7.04, 8.724, 6.179], [7.67, 2.165, 13.365], [0.547, 9.018, 13.403], [8.46, 1.379, 8.361], [5.411, 3.331, 9.921], [5.87, -0.106, 17.566], [4.424, 7.41, 6.925], [7.056, 8.58, 11.179], [5.634, 8.903, 5.375], [5.652, 4.864, 12.339], [0.563, 2.622, 11.297], [9.16, 6.843, 7.718], [8.917, 5.226, 5.668], [3.103, 1.641, 9.988], [7.786, 7.609, 10.087], [3.354, 1.25, 6.856], [6.888, 8.104, 7.701], [6.943, 5.433, 13.068], [7.098, 3.296, 6.084], [4.581, 2.198, 6.345], [8.854, 0.055, 7.511], [10.487, 2.005, 12.63], [5.569, 0.717, 12.662], [1.863, 7.658, 7.802], [6.52, 9.947, 10.469], [4.262, 5.871, 12.35], [5.586, 0.632, 11.039], [8.114, 7.74, 5.432], [9.582, 1.38, 23.478], [7.105, 1.37, 18.387], [8.455, 8.559, 15.787], [6.773, 1.378, 23.528], [9.582, 4.882, 23.476], [8.474, 8.481, 19.782], [1.843, 3.129, 21.716], [4.338, 8.378, 23.479], [3.297, 8.42, 19.922], [8.399, 10.302, 17.888], [1.829, 8.409, 18.465], [0.377, 10.127, 23.105], [8.487, 4.844, 19.825], [4.544, 3.104, 19.436], [4.333, 1.385, 23.474], [7.006, 5.118, 16.085], [8.21, 1.38, 22.005], [3.204, 1.314, 19.793], [4.374, 6.628, 21.519], [4.565, 5.572, 15.049], [9.588, 8.381, 23.478], [8.475, 1.413, 19.897], [0.644, 9.988, 17.762], [4.33, 4.882, 23.48], [6.772, 4.878, 23.529], [4.368, 3.136, 21.519], [7.084, 4.8, 18.273], [5.627, 6.629, 23.105], [2.757, 5.466, 14.339], [2.961, 4.88, 22.003], [9.832, 3.17, 19.323], [9.645, 6.754, 19.331], [4.516, 6.593, 19.398], [7.093, 3.129, 21.715], [0.38, 6.629, 23.1], [3.145, 3.084, 17.949], [5.674, 8.246, 18.988], [5.722, 1.271, 19.792], [8.389, 3.077, 17.852], [9.619, 3.128, 21.521], [1.982, 4.829, 18.106], [7.291, 8.56, 17.443], [8.21, 4.88, 22.004], [4.626, 10.044, 19.341], [9.622, 10.128, 21.521], [1.523, 4.88, 23.526], [0.42, 4.969, 19.35], [9.774, 10.126, 19.409], [1.522, 1.378, 23.532], [6.779, 8.381, 23.53], [7.096, 10.128, 21.713], [5.622, 3.13, 23.103], [5.928, 3.012, 17.917], [5.76, 4.869, 19.803], [7.098, 6.63, 21.718], [5.63, 10.128, 23.103], [1.846, 10.13, 21.716], [4.372, 10.126, 21.522], [6.029, 7.627, 15.951], [9.622, 6.631, 21.518], [9.758, 3.563, 14.886], [2.965, 8.38, 22.005], [2.959, 1.38, 22.006], [0.444, 1.406, 19.529], [3.211, 4.823, 19.833], [1.849, 6.631, 21.711], [9.678, 5.821, 11.711], [0.373, 3.128, 23.105], [1.818, 4.952, 16.076], [8.214, 8.38, 22.006], [1.529, 8.378, 23.528], [0.508, 8.429, 19.905], [8.885, 3.998, 12.702], [1.875, 1.329, 18.085], [9.359, 0.142, 12.969], [8.008, 6.682, 18.051], [1.048, 3.104, 15.437], [1.547, 6.417, 12.638], [2.9, 6.691, 18.094], [2.257, 3.642, 13.933], [7.744, 3.106, 15.573], [5.276, 3.384, 12.924], [2.005, 1.406, 16.009], [10.608, 8.533, 15.835], [4.241, 0.61, 15.983], [0.324, 7.181, 17.699], [5.251, 5.787, 17.644], [0.626, 3.084, 17.606], [7.506, 7.418, 14.088], [5.757, 1.85, 15.06]]}, "run_times": ["melt and quench of 2 cells with the learned potential PET-MAD, 64 runs (162 atoms): 1,901 to 6,134 s each on 4 vCPUs (AMD EPYC, Intel Xeon).", "r²SCAN relaxation, 128 runs (162 atoms): 123 to 1,045 s each on 16 vCPUs (AMD EPYC, Intel Xeon).", "HSE06 single point, 4 runs (162 atoms): 644 to 1,051 s each on 16 vCPUs (Intel Xeon)."]}